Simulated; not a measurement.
{"formula": "C10H8O4", "space_group": "P-1", "property": "refractive index and optical absorption", "method": {"name": "r²SCAN+rVV10 by independent particles, moved to HSE06's gap, without excitons, local fields, phonons or spin–orbit coupling", "program": "dft", "known_error": "In our tests on three crystals of molecules or rare-gas atoms the refractive index was 6 to 9% too high, partly because their relaxed cells are denser than the measured ones."}, "notes": ["Local fields, which are strong in a molecule or a molecular ion, would lower the index most along its bonds, and can halve the birefringence, though they hardly changed a carbonate's.", "The onsets rest on HSE06's gap, which is too narrow in such crystals, and leave out excitons, which lower a real edge and so take back much of that error, or reverse it. In our two tests, that gap lay 0.3 and 0.4 eV above the measured edge of absorption.", "Coordinates of k are in the reciprocal axes of the conventional cell.", "The remaining notes are on the crystal's structure and ground state.", "In a crystal of molecules, the gap in r²SCAN+rVV10 was typically 35 to 45% narrower than by G₀W₀ in our tests."], "values": {"refractive_index_at_long_wavelengths": 1.86, "electronic_permittivity": 3.45, "refractive_index_at_589_nm": 1.96, "refractive_index_at_589_nm_by_polarisation": {"nearly perpendicular to the bc plane": 1.51, "at 27° from b": 1.96, "at 42° from c": 2.31}, "birefringence_at_long_wavelengths": 0.641, "birefringence_at_589_nm": 0.805, "abbe_number": 10, "onset_of_direct_absorption_at_1_per_μm_eV": 3.53, "onset_above_band_gap_eV": 0.16, "onset_of_direct_absorption_at_10_per_μm_eV": 3.71, "direct_absorption_at_589_nm_per_μm": 0, "efficiency_of_an_ideal_solar_cell_0.5_μm_thick_by_direct_absorption_percent": 1.1}, "structure": {"cell": {"a": 6.778, "b": 8.011, "c": 9.022, "alpha": 74.84, "beta": 83.45, "gamma": 64.83}, "sites": [["C", "2i", 0.1777, 0.4162, 0.307], ["C", "2i", 0.1811, 0.3478, 0.1792], ["C", "2i", 0.2004, 0.2988, 0.4531], ["C", "2i", 0.2088, 0.1608, 0.1974], ["C", "2i", 0.2268, 0.1106, 0.4727], ["C", "2i", 0.232, 0.0424, 0.3432], ["C", "2i", 0.254, 0.0103, 0.7783], ["C", "2i", 0.2527, 0.9877, 0.623], ["C", "2i", 0.2898, 0.7952, 0.678], ["C", "2i", 0.2923, 0.8032, 0.8409], ["H", "2i", 0.1584, 0.5611, 0.2916], ["H", "2i", 0.1669, 0.4401, 0.0654], ["H", "2i", 0.1993, 0.3507, 0.5527], ["H", "2i", 0.2139, 0.1084, 0.0971], ["H", "2i", 0.2573, 0.8961, 0.3577], ["H", "2i", 0.3709, 0.5293, 0.6892], ["H", "2i", 0.3763, 0.2744, 0.8063], ["H", "2i", 0.4602, 0.6704, 0.124], ["O", "2i", 0.2323, 0.1385, 0.8372], ["O", "2i", 0.3144, 0.6652, 0.6112], ["O", "2i", 0.3143, 0.6926, 0.9653], ["O", "2i", 0.4679, 0.3456, 0.7818]], "relaxed_in": "r²SCAN+rVV10", "starting_structure": "a measured one from the Crystallography Open Database"}, "ground_state": {"method": "r²SCAN+rVV10", "program": "dft", "energy_above_hull_meV_per_atom": 265, "magnetic_order": "none"}, "notes_on_the_results": {"notes": ["Every transition is moved up by 0.90 eV, which makes the least direct gap 3.42 eV, as in HSE06. The band gap in HSE06 is 3.37 eV, and without phonons nothing is absorbed between the two.", "The transition across r²SCAN+rVV10's least direct gap, at the zone-boundary point k = (0.5, 0, 0.5), is forbidden or nearly so: its Kane energy 2|p|²/m is under 0.01 eV. The first transition at that point whose mean Kane energy is 1 eV or more lies 0.40 eV higher.", "Some polarisation reaches 1 per μm at 3.51 eV, and at 3.74 eV all of them do, a spread of 0.23 eV. The first polarisation lies at 32° from c and the last nearly perpendicular to the bc plane, 84° apart.", "Up to 10 eV, the mean ε₂, smoothed by 0.1 eV, has 5 peaks, of which the lowest in energy and the most prominent are 7.9 at 3.9 eV, 3.0 at 5.0 eV, 2.0 at 5.6 eV and 3.2 at 6.6 eV.", "The remaining notes are on the crystal's structure and ground state.", "Its volume ends 6% smaller than in the measured structure from which it began. The calculation leaves out thermal and zero-point expansion.", "Another structure of this formula, one from the Materials Project in space group P-1 too, whose strongest bonds, judged by their lengths, form chains, lies 42 meV per atom below the crystal."]}, "run_times": {"this_property": ["HSE06 single point with band energies (44 atoms, 24 k-points, bands at 4 k-points): 33 s on 32 vCPUs (Intel Xeon).", "r²SCAN+rVV10 single point with independent-particle optics (44 atoms, 48 k-points, 177 bands, k·p interpolation between the k-points): 1.8 min on 16 vCPUs (Intel Xeon).", "r²SCAN+rVV10 single point with independent-particle optics (44 atoms, 48 k-points, 1 k-point for the optics, 62 empty bands): 24 s on 16 vCPUs (Intel Xeon).", "Together these used 53 vCPU-minutes."]}}